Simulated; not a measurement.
{"material": "amorphous SiO₂/largely crystalline HfO₂ with an oxide layer of 75% Te and 25% Ga", "family": "dipole layers between amorphous silica and largely crystalline hafnia", "design": {"dopant": "Ga", "codopant": "Te", "share": 75}, "added_cations_1e14_per_cm2": {"Ga": 1.81, "Te": 5.44}, "method": "Learned potentials made this structure. NEP89 quenched the two films, and PET-MAD relaxed them, and then, with every mass set to 25 u, melted the middle of the stack at 5000 K, held it at 3200 K for 4.5 ps, cooled it to 1400 K in 9 ps and then to 100 K, and relaxed it. r²SCAN at 500 eV (PAW, Γ point, dipole correction) then relaxed it for up to 12 steps, towards 0.12 eV/Å. Atoms tagged 0 stayed where the potentials put them, and those tagged 2 moved as one body. The undoped stacks' and crystalline oxides' values were calculated beforehand in the DFT code, with the same PAW files. A threshold shift is the vacuum step of a blank, which is the same stack with a layer of HfO₂, less this stack's.", "check_against_measurements": "This method missed its check: for six elements, differences between mean shifts were 0.32 V off, where 0.25 was allowed and predicting no change gives 0.44. That supports a large change's direction, and not its size. The other quantities are unchecked. No measured shift was compared for Ga. No measured shift was compared for Te.", "limits": "There is no silicon channel, gate metal or fixed charge, and the layer was put at the interface by hand. The potentials have no explicit long-range electrostatics. PET-MAD's energies favour large dipoles more than r²SCAN's do, so it probably exaggerates differences between layers. The slab's free faces can set its gap. The melt's height is fixed by an assumed volume for each oxide, which the added thickness mostly repeats.", "note": "This is one small glass. Its step scatters from glass to glass by 0.6 to 1.2 V, depending on the layer, so only the mean of many is a prediction. A state's shares are as the DFT code divides it among the atoms, and another division would give other shares.", "zero_of_the_shifts": "The blank only adds HfO₂ to HfO₂, which should shift nothing, yet its vacuum step lies 0.26 ± 0.05 V from that of the stack with no layer, for an unknown cause. So the zero of these shifts is unsure by about that much, and those from the blank were mostly more negative than the measured ones.", "threshold_shift_of_all_cells_V": {"mean": -0.64, "standard_error": 0.068, "cells": 127, "mean_from_the_stack_with_no_layer": -0.374}, "r2SCAN": {"vacuum_step_hafnia_less_silica_eV": -2.081, "slab_gap_eV": 3.419, "highest_filled_state_shares": {"Si": 0.04, "O": 0.96, "Hf": 0.0, "Te": 0.0, "Ga": 0.0}, "lowest_empty_state_shares": {"Si": 0.03, "O": 0.46, "Hf": 0.03, "Te": 0.48, "Ga": 0.0}, "threshold_shift_V": 0.286, "largest_force_left_eV_per_angstrom": 0.065, "dopants": {"Ga": {"effective_coordination_number": 4.89, "oxygen_bond_angstrom": 1.921, "share_of_its_oxygens_on_Si": 0.2, "share_of_its_oxygens_on_Hf": 0.7}, "Te": {"effective_coordination_number": 3.25, "oxygen_bond_angstrom": 1.91, "share_of_its_oxygens_on_Si": 0.5, "share_of_its_oxygens_on_Hf": 0.35}}, "Si_O_Si_bridges": 39, "oxygens_on_one_Si": 19, "O_O_bonds": 0}, "structure_from_the_learned_potentials": {"cell_angstrom": [10.5, 10.5, 30.0], "elements": "Si O O Si O O Si O O O O O O O O O O O Si Si O Si O O O O Si Si O O Si O O Si Si O Si O Si Si O O O O Si Si O O O O O O O Si Si O O O Si Si Si O O Si O O O Si O O O Si O O O O Hf O O O O Hf O O O O Hf O O O O O O Hf O Hf O O Hf O O O O Hf Hf Hf Hf Hf O Hf Hf Hf Hf O Hf Hf Hf O Hf O O O O Hf O Hf O O O O O O O O O O Hf O O Hf O Hf O O O O Te Te O Te O O Ga Te O Te O O O O O O O O Ga Te O", "tags": "00100110100011011001000010011011101100100111100001101101110010010111010111121121111211222212122221221222112121112122112211122111221212221122211211111111111111111111111", "positions_angstrom": [[9.808, 4.388, 6.234], [6.827, 3.411, 8.028], [9.169, 9.168, 16.968], [0.954, 9.727, 6.681], [6.502, 7.398, 5.685], [4.67, 6.769, 10.258], [2.903, 4.453, 9.358], [2.878, 5.903, 8.59], [8.527, 7.576, 10.039], [0.759, 0.532, 5.696], [5.803, 4.938, 6.237], [9.678, 7.114, 7.689], [6.208, 8.5, 10.84], [8.303, 9.723, 14.582], [9.866, 4.404, 7.849], [3.544, 8.62, 9.425], [0.445, 9.708, 15.111], [4.779, 7.23, 7.522], [6.358, 0.833, 6.669], [8.968, 0.476, 11.351], [8.28, 4.0, 5.84], [10.03, 7.358, 6.126], [0.396, 3.266, 5.741], [7.738, 0.859, 7.568], [9.48, 3.338, 10.25], [0.888, 8.255, 6.0], [6.811, 3.658, 6.431], [9.466, 10.112, 15.679], [4.552, 10.13, 11.2], [4.859, 0.7, 7.385], [10.496, 4.21, 9.304], [7.097, 7.036, 15.303], [3.606, 8.102, 12.18], [3.263, 0.778, 7.82], [5.859, 3.256, 9.343], [2.714, 4.753, 10.992], [3.914, 7.117, 8.866], [10.159, 9.804, 7.703], [8.168, 3.262, 11.267], [6.037, 6.415, 6.881], [4.265, 3.652, 8.847], [0.518, 0.745, 18.619], [6.831, 3.896, 10.539], [0.216, 5.62, 10.082], [7.672, 8.152, 11.279], [0.844, 1.93, 6.546], [7.196, 6.24, 8.039], [6.655, 10.052, 5.688], [10.175, 5.834, 5.559], [5.593, 1.765, 9.937], [0.919, 5.31, 19.408], [2.39, 1.992, 7.109], [3.596, 1.982, 11.784], [4.272, 1.079, 10.6], [7.415, 8.677, 6.082], [10.296, 3.901, 15.457], [10.192, 0.743, 12.337], [3.166, 0.97, 9.406], [9.21, 0.554, 8.215], [8.287, 7.394, 8.457], [1.843, 0.041, 15.01], [6.299, 2.237, 5.825], [8.869, 8.301, 5.438], [4.551, 8.468, 10.796], [10.222, 1.77, 7.746], [1.518, 3.62, 9.076], [7.868, 1.658, 11.5], [6.668, 7.259, 13.803], [7.6, 8.695, 7.725], [9.244, 0.33, 9.788], [2.43, 9.941, 7.349], [10.056, 4.365, 19.63], [6.144, 4.036, 16.959], [9.343, 1.156, 16.074], [9.309, 5.345, 20.707], [6.223, 9.072, 24.55], [6.433, 9.736, 19.247], [2.862, 8.056, 20.457], [2.725, 9.075, 24.552], [3.107, 9.774, 15.716], [2.553, 5.896, 13.454], [6.187, 4.535, 18.937], [5.908, 0.608, 15.239], [4.47, 6.669, 22.548], [9.38, 6.464, 16.483], [4.455, 5.772, 18.888], [4.468, 2.672, 24.124], [9.721, 6.633, 24.509], [0.971, 9.394, 22.739], [2.721, 3.82, 24.562], [0.766, 8.201, 18.733], [6.219, 1.379, 24.495], [5.355, 6.316, 13.505], [2.722, 0.009, 23.019], [0.964, 1.424, 22.539], [6.223, 0.01, 23.022], [4.467, 1.419, 22.539], [7.462, 3.259, 19.702], [9.723, 0.013, 23.025], [9.723, 9.077, 24.557], [3.407, 4.612, 16.877], [4.472, 9.392, 22.733], [7.972, 1.423, 22.543], [4.473, 7.926, 24.129], [9.87, 9.494, 19.128], [8.209, 1.681, 20.472], [0.969, 2.671, 24.129], [7.912, 6.953, 20.446], [6.216, 3.82, 24.552], [1.12, 7.159, 20.395], [4.414, 6.895, 20.52], [2.901, 4.278, 19.079], [7.974, 7.926, 24.13], [4.634, 0.182, 18.785], [6.22, 5.26, 23.028], [2.72, 5.261, 23.035], [4.664, 10.492, 16.703], [2.428, 2.633, 20.2], [0.972, 7.928, 24.134], [9.72, 1.381, 24.5], [9.753, 8.015, 20.75], [2.615, 0.286, 20.929], [6.088, 9.066, 17.304], [9.722, 5.263, 23.036], [7.975, 6.672, 22.547], [0.364, 2.019, 17.093], [6.274, 5.568, 20.885], [4.675, 3.204, 19.448], [7.972, 4.146, 22.742], [7.976, 9.394, 22.737], [5.959, 8.788, 13.741], [2.722, 6.632, 24.505], [1.665, 1.426, 15.802], [2.717, 1.378, 24.49], [0.971, 4.147, 22.747], [6.225, 6.63, 24.5], [7.814, 7.558, 17.072], [9.864, 0.295, 20.879], [4.467, 4.143, 22.737], [7.97, 2.674, 24.129], [9.719, 3.822, 24.561], [4.169, 1.438, 20.384], [2.863, 5.446, 20.903], [0.968, 6.674, 22.551], [2.225, 0.282, 13.441], [7.72, 7.167, 12.587], [1.623, 1.476, 12.043], [0.25, 5.233, 16.774], [8.557, 3.788, 12.741], [1.427, 6.111, 11.561], [8.081, 8.439, 19.01], [8.053, 0.434, 18.954], [1.025, 1.407, 20.509], [3.712, 7.269, 13.85], [1.205, 2.923, 13.145], [4.621, 3.576, 15.954], [1.45, 3.47, 17.835], [9.546, 4.245, 18.04], [8.297, 9.563, 11.836], [6.076, 8.175, 20.477], [7.41, 6.165, 18.533], [4.257, 1.935, 16.829], [10.082, 2.853, 20.254], [6.228, 0.609, 20.846], [10.196, 3.937, 13.533], [6.791, 0.002, 13.72], [0.137, 5.548, 12.79]]}, "structure_after_r2SCAN": {"cell_angstrom": [10.5, 10.5, 30.0], "elements": "Si O O Si O O Si O O O O O O O O O O O Si Si O Si O O O O Si Si O O Si O O Si Si O Si O Si Si O O O O Si Si O O O O O O O Si Si O O O Si Si Si O O Si O O O Si O O O Si O O O O Hf O O O O Hf O O O O Hf O O O O O O Hf O Hf O O Hf O O O O Hf Hf Hf Hf Hf O Hf Hf Hf Hf O Hf Hf Hf O Hf O O O O Hf O Hf O O O O O O O O O O Hf O O Hf O Hf O O O O Te Te O Te O O Ga Te O Te O O O O O O O O Ga Te O", "tags": "00100110100011011001000010011011101100100111100001101101110010010111010111121121111211222212122221221222112121112122112211122111221212221122211211111111111111111111111", "positions_angstrom": [[9.808, 4.388, 6.234], [6.827, 3.411, 8.028], [9.141, 9.709, 16.81], [0.954, 9.727, 6.681], [6.502, 7.398, 5.685], [4.684, 6.795, 10.259], [2.903, 4.455, 9.362], [2.878, 5.903, 8.59], [8.5, 7.576, 10.045], [0.759, 0.532, 5.696], [5.803, 4.938, 6.237], [9.678, 7.114, 7.689], [6.191, 8.574, 10.827], [8.146, 10.07, 14.494], [9.866, 4.404, 7.849], [3.53, 8.625, 9.415], [0.367, 10.045, 14.911], [4.779, 7.23, 7.522], [6.358, 0.833, 6.669], [9.002, 0.498, 11.344], [8.28, 4.0, 5.84], [10.03, 7.358, 6.126], [0.396, 3.266, 5.741], [7.738, 0.859, 7.568], [9.49, 3.367, 10.257], [0.888, 8.255, 6.0], [6.811, 3.658, 6.431], [9.407, 10.549, 15.445], [4.523, 10.178, 11.216], [4.859, 0.7, 7.385], [10.506, 4.224, 9.294], [6.993, 7.227, 15.305], [3.579, 8.144, 12.15], [3.263, 0.778, 7.82], [5.856, 3.253, 9.332], [2.69, 4.793, 10.984], [3.914, 7.117, 8.866], [10.159, 9.804, 7.703], [8.163, 3.31, 11.249], [6.037, 6.415, 6.881], [4.265, 3.652, 8.847], [0.459, 1.314, 18.389], [6.809, 3.901, 10.529], [0.231, 5.655, 10.024], [7.651, 8.192, 11.27], [0.844, 1.93, 6.546], [7.196, 6.24, 8.039], [6.655, 10.052, 5.688], [10.175, 5.834, 5.559], [5.61, 1.755, 9.915], [0.916, 5.832, 19.149], [2.39, 1.992, 7.109], [3.6, 2.097, 11.702], [4.265, 1.12, 10.583], [7.415, 8.677, 6.082], [10.247, 4.276, 15.338], [10.269, 0.751, 12.267], [3.157, 0.976, 9.4], [9.21, 0.554, 8.215], [8.287, 7.394, 8.457], [1.803, 0.31, 14.865], [6.299, 2.237, 5.825], [8.869, 8.301, 5.438], [4.532, 8.507, 10.781], [10.222, 1.77, 7.746], [1.522, 3.615, 9.086], [7.922, 1.7, 11.537], [6.567, 7.376, 13.798], [7.6, 8.695, 7.725], [9.223, 0.351, 9.78], [2.43, 9.941, 7.349], [10.031, 4.925, 19.411], [6.217, 4.398, 16.799], [9.367, 1.618, 15.734], [9.328, 5.934, 20.49], [6.193, 9.671, 24.315], [6.412, 10.295, 19.023], [2.831, 8.617, 20.23], [2.695, 9.674, 24.316], [3.028, 10.014, 15.604], [2.497, 5.984, 13.4], [6.174, 5.076, 18.715], [5.69, 0.886, 14.919], [4.439, 7.268, 22.312], [9.416, 7.004, 16.29], [4.44, 6.32, 18.635], [4.438, 3.271, 23.888], [9.691, 7.232, 24.273], [0.941, 9.993, 22.503], [2.691, 4.419, 24.326], [0.75, 8.742, 18.499], [6.189, 1.978, 24.259], [5.26, 6.407, 13.559], [2.692, 0.608, 22.783], [0.934, 2.023, 22.303], [6.193, 0.609, 22.786], [4.437, 2.018, 22.303], [7.479, 3.871, 19.534], [9.693, 0.612, 22.789], [9.693, 9.676, 24.321], [3.526, 5.012, 16.633], [4.442, 9.991, 22.497], [7.942, 2.022, 22.307], [4.443, 8.525, 23.893], [9.855, 10.042, 18.9], [8.183, 2.244, 20.233], [0.939, 3.27, 23.893], [7.884, 7.53, 20.232], [6.186, 4.419, 24.316], [1.103, 7.698, 20.155], [4.383, 7.453, 20.276], [2.888, 4.812, 18.787], [7.944, 8.525, 23.894], [4.584, 0.677, 18.588], [6.19, 5.859, 22.792], [2.69, 5.86, 22.799], [4.56, 10.875, 16.52], [2.401, 3.181, 19.894], [0.942, 8.527, 23.898], [9.689, 1.98, 24.264], [9.744, 8.591, 20.522], [2.576, 0.873, 20.69], [6.058, 9.563, 17.103], [9.691, 5.862, 22.8], [7.945, 7.271, 22.311], [0.354, 2.506, 16.781], [6.238, 6.14, 20.658], [4.66, 3.753, 19.225], [7.942, 4.745, 22.506], [7.946, 9.994, 22.501], [5.859, 8.896, 13.713], [2.692, 7.232, 24.269], [1.695, 1.711, 15.661], [2.687, 1.977, 24.254], [0.941, 4.746, 22.511], [6.195, 7.229, 24.264], [7.822, 8.065, 16.883], [9.83, 0.872, 20.648], [4.437, 4.742, 22.501], [7.94, 3.273, 23.893], [9.689, 4.422, 24.325], [4.145, 1.986, 20.139], [2.836, 6.017, 20.654], [0.937, 7.273, 22.315], [2.234, 0.525, 13.314], [7.637, 7.238, 12.602], [1.591, 1.682, 11.924], [0.239, 5.707, 16.55], [8.504, 3.916, 12.698], [1.429, 6.203, 11.467], [8.05, 9.005, 18.816], [8.008, 1.014, 18.711], [0.986, 1.982, 20.26], [3.614, 7.364, 13.832], [1.115, 3.083, 13.06], [4.74, 3.962, 15.732], [1.419, 4.011, 17.511], [9.519, 4.819, 17.836], [8.315, 9.59, 11.817], [6.045, 8.736, 20.262], [7.418, 6.705, 18.34], [4.312, 2.354, 16.604], [10.066, 3.424, 20.049], [6.205, 1.18, 20.613], [10.148, 4.15, 13.432], [6.6, 0.133, 13.502], [0.087, 5.749, 12.676]]}, "run_times": ["melt and quench of 2 cells with the learned potential PET-MAD, 64 runs (167 atoms): 2,304 to 5,700 s each on 4 vCPUs (AMD EPYC, Intel Xeon).", "r²SCAN relaxation, 128 runs (167 atoms): 124 to 1,288 s each on 16 vCPUs (AMD EPYC, Intel Xeon).", "HSE06 single point, 3 runs (167 atoms): 437 to 602 s each on 16 vCPUs (AMD EPYC)."]}